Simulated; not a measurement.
{"formula": "RbVP2S7", "space_group": "C2", "property": "band gap", "method": {"name": "HSE06, without phonons or spin–orbit coupling", "program": "dft", "known_error": "In our tests on 44 magnetic insulators of 3d metals, HSE06 missed the measured gap, mostly an edge of absorption, by 0.7 eV on average, and was usually too wide."}, "notes": ["Whether the gap is direct is judged in the zone of the magnetic cell, which is twice as large as the crystal's primitive cell and folds its bands.", "HSE06 can open a false gap in a magnetic chalcogenide, pnictide or intermetallic compound of V, Cr, Fe, Co or Ni that is really a metal, or make a real gap far too wide: in one of our tests three times the measured one.", "The remaining notes are on the crystal's structure and ground state.", "r²SCAN+rVV10 can choose the wrong magnetic order, or give one to a crystal that really has none."], "structure": {"cell": {"a": 8.589, "b": 9.572, "c": 6.431, "beta": 97.83}, "sites": [["Rb", "2a", 0, 0, 0], ["V", "2b", 0, 0.3837, 0.5], ["P", "4c", 0.198, 0.7398, 0.5851], ["S", "2b", 0, 0.875, 0.5], ["S", "4c", 0.1322, 0.5672, 0.7286], ["S", "4c", 0.1602, 0.3589, 0.2116], ["S", "4c", 0.1915, 0.221, 0.6732]], "relaxed_in": "r²SCAN+rVV10", "starting_structure": "a calculated one from the Materials Project"}, "values": {"band_gap_eV": 2.43, "gap_type": "indirect, but nearly direct", "least_direct_gap_eV": 2.45}, "ground_state": {"method": "r²SCAN+rVV10", "program": "dft", "energy_above_hull_meV_per_atom": 0, "band_gap_eV": 0.85, "magnetic_order": "antiferromagnetic"}, "run_times": {"this_property": ["HSE06 single point with band energies (22 atoms, 16 k-points, bands at 5 k-points, spin-polarised): 75 s on 16 vCPUs (AMD EPYC)."]}}